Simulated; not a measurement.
{"formula": "Ra3TiS5", "space_group": "I4/mcm", "property": "lattice thermal conductivity", "of": {"temperature_K": 300}, "method": {"name": "the phonons' Boltzmann equation with three-phonon, four-phonon and isotope scattering, and wave-like tunnelling between branches, on forces from r²SCAN+rVV10", "program": "The DFT code, phono3py 4.13 and FourPhonon 1.3, with our own scripts for the force constants", "known_error": "In our test of r²SCAN near 300 K on 7 crystals with such strongly damped phonons, it was typically a factor of 1.4 from the measured value, and mostly too low."}, "notes": ["The crystal is taken as perfectly ordered, and any mixing of its elements on one kind of site, as in a solid solution, would usually lower the conductivity, and greatly if their masses differ widely.", "The conductivity is a mean over directions, for the perfect lattice as it is at 0 K, whether or not that survives to this temperature.", "The force constants were fitted to the forces in 66 randomly displaced supercells, with Born charges found by perturbation theory with r²SCAN.", "The strongest bonds set the cubic forces' share, which says little of a loosely held atom.", "The carriers' medians are weighted by the heat that each mode carries, and that of the free path needn't be the product of the other two. These medians follow whichever modes still carry the heat, so more scattering can raise them.", "Branches are counted from the lowest at each wavevector.", "The phonons' mesh has 490 wavevectors, and a listed mode's share of the heat is that of all its equivalent wavevectors together. The modes nearest Γ also stand for the longer waves that the mesh misses, so their shares, and those of the lowest frequencies, depend on the mesh.", "Tunnelling between branches is in the conductivity, and is left out of the shares of the heat and of the medians.", "An element's sites are numbered in the order in which the structure lists them.", "Ra is taken as one isotope, and the defects that radioactive decay leaves in a real crystal, which lower its conductivity, are left out.", "Wavevectors q are in the reciprocal axes of the conventional cell.", "The vibrations are calculated without spin–orbit coupling, which can shift them with such heavy atoms.", "The remaining notes are on the crystal's structure and ground state.", "Nearly all the compounds of Ra from which the hull is built are copies of like elements' compounds, so a missing competing phase is likelier than usual.", "The gap in r²SCAN+rVV10 is typically 20 to 30% too narrow, by our tests."], "caution": "Some of these results are doubtful; see the notes after them.", "structure": {"cell": {"a": 8.66, "c": 14.039}, "sites": [["Ra", "4a", 0, 0, 0.25], ["Ra", "8h", 0.1625, 0.6625, 0], ["Ti", "4b", 0, 0.5, 0.25], ["S", "4c", 0, 0, 0], ["S", "16l", 0.1463, 0.6463, 0.3458]], "relaxed_in": "r²SCAN+rVV10", "starting_structure": "a guess, made by putting other elements into another crystal's structure, with its cell estimated from like compounds, by learned potentials and a fit to DFT's volumes"}, "values": {"conductivity_W_per_m_K": 0.91, "conductivity_by_axis_W_per_m_K": {"a": 0.92, "b": 0.92, "c": 0.88}, "isotopically_pure_conductivity_W_per_m_K": 0.91, "conductivity_in_100_nm_grains_W_per_m_K": 0.74, "conductivity_by_axis_within_one_100_nm_grain_W_per_m_K": {"a": 0.75, "b": 0.75, "c": 0.73}, "frequency_below_which_heat_is_carried_in_100_nm_grains_cm-1": {"50%": 35, "90%": 168}, "percent_of_heat_by_the_lowest_three_branches_in_100_nm_grains": 58, "lattice_thermal_diffusivity_mm2_per_s": 0.69, "isochoric_heat_capacity_MJ_per_m3_K": 1.31, "heat_carriers": {"median_free_path_nm": 16, "median_speed_km_per_s": 1.8, "median_lifetime_ps": 8.1, "percent_of_heat_capacity_that_carries_half_the_heat": 0.78}, "frequency_below_which_heat_is_carried_cm-1": {"50%": 30, "90%": 138}, "percent_of_heat_by_frequency_cm-1": {"0 to 20": 28, "20 to 40": 37, "40 to 60": 7, "60 to 80": 9, "80 to 100": 3, "100 to 120": 3, "120 to 140": 3, "140 to 160": 1, "160 to 180": 1, "180 to 200": 3, "over 200": 4}, "percent_of_heat_by_branch": {"1": 25, "2": 23, "3": 19, "4": 1, "5": 0, "6": 1, "7 to 54": 31}, "modes_that_carry_the_most_heat": [{"branch": 3, "at": "q = (1/7, 0, 0)", "equivalent_wavevectors": 4, "frequency_cm-1": 18, "speed_km_per_s": 3.3, "lifetime_ps": 28, "percent_of_heat": 5.0}, {"branch": 3, "at": "q = (1/7, 0, 1/5)", "equivalent_wavevectors": 8, "frequency_cm-1": 27, "speed_km_per_s": 3.5, "lifetime_ps": 13, "percent_of_heat": 4.3}, {"branch": 1, "at": "q = (1/7, 0, 0)", "equivalent_wavevectors": 4, "frequency_cm-1": 12, "speed_km_per_s": 2.1, "lifetime_ps": 53, "percent_of_heat": 4.0}, {"branch": 2, "at": "q = (1/7, 0, 1/5)", "equivalent_wavevectors": 8, "frequency_cm-1": 16, "speed_km_per_s": 2.1, "lifetime_ps": 28, "percent_of_heat": 3.5}, {"branch": 2, "at": "q = (1/7, 0, 0)", "equivalent_wavevectors": 4, "frequency_cm-1": 13, "speed_km_per_s": 2.3, "lifetime_ps": 34, "percent_of_heat": 3.1}, {"branch": 3, "at": "q = (1/7, 1/7, 0)", "equivalent_wavevectors": 4, "frequency_cm-1": 27, "speed_km_per_s": 3.3, "lifetime_ps": 16, "percent_of_heat": 2.4}, {"branch": 1, "at": "q = (1/7, 0, 1/5)", "equivalent_wavevectors": 8, "frequency_cm-1": 13, "speed_km_per_s": 1.7, "lifetime_ps": 26, "percent_of_heat": 2.0}, {"branch": 3, "at": "q = (1/7, 1/7, 1/5)", "equivalent_wavevectors": 8, "frequency_cm-1": 33, "speed_km_per_s": 3.2, "lifetime_ps": 7.9, "percent_of_heat": 2.0}], "heat_capacity_weighted_anharmonic_linewidth_percent_of_frequency": 4.2, "cubic_forces_at_classical_thermal_displacements_percent_of_harmonic": 18, "four_phonon_percent_of_heat_carrying_phonons_scattering": 12, "tunnelling_percent_of_conductivity": 18}, "ground_state": {"method": "r²SCAN+rVV10", "program": "dft", "energy_above_hull_meV_per_atom": 0, "magnetic_order": "none"}, "notes_on_the_results": {"notes": ["The conductivity would be 12% higher without four-phonon scattering, and unchanged in the relaxation-time approximation.", "Our own correction for the longest sound waves, which phono3py's mesh samples poorly, gives 12% of the conductivity.", "The grains' walls are taken to scatter every phonon. The conductivity in grains includes 0.16 W/(m K) of tunnelling, which was calculated again with the walls' scattering added to the modes' widths. The values by axis within one grain include tunnelling.", "Tunnelling isn't calculated again for the mean values without four-phonon scattering and with one isotope of each element, but is held at 0.16 W/(m K).", "By the fitted force constants, the lowest optical mode at Γ is 42 cm⁻¹, moving the atoms mostly along c, with 99% of its kinetic energy on Ra (85% on Ra1 and 15% on Ra2); and the lowest mode of the waves that double the cell, at q = (1/2, 0, 1/2), is 35 cm⁻¹, with 87% of its kinetic energy on Ra (46% on Ra1 and 40% on Ra2) and 10% on S. Under 40 cm⁻¹ the fit can be off by tens of cm⁻¹, and can hide a weak instability. A mode can be low because its atoms are heavy, so these shares needn't show which atom is held most loosely.", "At 300 K its phonons are strongly damped. Heat then also shifts their frequencies, which is left out, and can change the value by a third or more.", "A separate calculation of its harmonic spectrum, by frozen waves, found no imaginary mode at its own wavevectors."]}, "run_times": {"this_property": ["Drawing of randomly displaced supercells: 2 s on 4 vCPUs (AMD EPYC).", "r²SCAN+rVV10 single point, 70 runs: from 1.9 min (54 atoms, 4 k-points) to 15 min (90 atoms, 12 k-points) on 16 vCPUs (Intel Xeon), summing to 5.2 h.", "r²SCAN DFPT permittivity and Born charges with their ground state (18 atoms, 32 k-points, 64-point k-mesh for the field's response in a reduced basis): 4.5 min on 16 vCPUs (Intel Xeon).", "phono3py and FourPhonon, phonon Boltzmann transport with three-phonon scattering and randomly sampled four-phonon processes, after a fit of force constants to given forces (18 atoms, 490 three-phonon q-points): 5.4 min on 16 vCPUs (AMD EPYC).", "Together these used 86 vCPU-hours."]}}